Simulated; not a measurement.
{"formula": "MgInBr3", "space_group": "Pnma", "property": "effective masses", "method": {"name": "r²SCAN+rVV10 without spin–orbit coupling or phonons, as the bare bands' conductivity masses, averaged over each edge's carriers at 300 K", "program": "The DFT code and BoltzTraP2 26.3.1", "known_error": "In our tests against HSE06 with spin–orbit coupling, r²SCAN's mean masses were 8% off for the electrons of 12 semiconductors and 13% off for the holes of nine, which were mostly too light."}, "notes": ["A carrier's mass is the harmonic mean over directions.", "The distance to the next band is the least at one k-point, among the states within 0.1 eV of the edge.", "Spin–orbit coupling on its heavy atoms can change the masses markedly.", "Coordinates of k are in the reciprocal axes of the conventional cell.", "The remaining notes are on the crystal's structure and ground state.", "The gap of a halide in r²SCAN+rVV10 is typically 25 to 35% too narrow, by our tests."], "values": {"electron_mass_mₑ": 0.53, "electron_masses_by_direction_mₑ": {"along b": 0.28, "along a": 0.48, "along c": 21}, "electron_density_of_states_mass_mₑ": 1.4, "effective_density_of_conduction_states_at_300_K_per_cm3": 4.3e+19, "conduction_bottom_at": "near k = (0, 0.49, 0)", "distance_to_the_next_conduction_band_eV": 0.0, "hole_mass_mₑ": 1.1, "hole_masses_by_direction_mₑ": {"along a": 0.65, "along b": 1.1, "along c": 4.3}, "hole_density_of_states_mass_mₑ": 1.9, "effective_density_of_valence_states_at_300_K_per_cm3": 6.8e+19, "valence_top_at": "near k = (0.11, 0, 0)", "distance_to_the_next_valence_band_eV": 0.0}, "structure": {"cell": {"a": 9.415, "b": 3.926, "c": 15.235}, "sites": [["Mg", "4c", 0.1612, 0.25, 0.0553], ["In", "4c", 0.4666, 0.25, 0.8248], ["Br", "4c", 0.0241, 0.25, 0.8982], ["Br", "4c", 0.1725, 0.25, 0.4977], ["Br", "4c", 0.2752, 0.25, 0.2108]], "relaxed_in": "r²SCAN+rVV10", "starting_structure": "a measured one from the Crystallography Open Database"}, "ground_state": {"method": "r²SCAN+rVV10", "program": "dft", "energy_above_hull_meV_per_atom": 4, "magnetic_order": "none"}, "run_times": {"this_property": ["r²SCAN+rVV10 single point with band energies, 6 runs (20 atoms, 20 k-points): from 9 s (bands at 28 k-points) to 30 s (bands at 242 k-points) on 16 vCPUs (AMD EPYC), summing to 2.4 min.", "r²SCAN+rVV10 single point with band energies (20 atoms, 20 k-points, bands at 2 k-points): 10 s on 4 vCPUs (AMD EPYC).", "BoltzTraP2, band interpolation and Boltzmann transport (20 atoms, 4 bands, 631 irreducible k-points): 7 s on 4 vCPUs (Intel Xeon).", "Together these used 39 vCPU-minutes."]}}